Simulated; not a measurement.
{"series": "A free film of Hf0.5Zr0.5O2, 6 layers of cations thick, with 4 in each, at its crystal's own lattice, doped with 1 × (1 Y for Hf and 1 interstitial H) in the cell", "what_changes": "the phase and its face", "about": "These values are gathered from the members' own records, and the series may have further members that aren't given here. A pair of members is compared in the methods that have both. The methods disagree on it if two put it in opposite orders, each by more than any stated margin, and it's otherwise too close to tell if one is within that margin. Signs are counted likewise. A percentage is null where the mean size is within the margin. Agreement between methods doesn't show that they're right.", "quantities": [{"quantity": "the segregation energy from the middle to the top layer, in eV for each atom of the first-named dopant", "methods_and_checks": ["Single points, in VASP unless another code is named, on r²SCAN+rVV10 structures that the learned potential PET-MAD searched, at 0 K with static nuclei. One-shot HSE06 is HSE06's energy and levels on r²SCAN+rVV10's orbitals, without self-consistency. Each member is in the lowest form that was found to keep its phase and its dopants' depth, and their sites in those needn't be alike. r²SCAN+rVV10's segregation energies, against 4 estimated from annealed surfaces (Y in ZrO2 and Al2O3, Ca in MgO and Mg in Al2O3): 143% off on average (our mark is 50%), and 3 are too large in size; 4 of 4 have the right sign. This missed our marks. Their trends across dopants, and the solution energies, are unchecked. A search with twice the effort, from another seed, found a lower form, by over 0.05 eV a cell, in 3 of 35 of the dopants' depths that keep their phase. The largest gain was 1.05 eV a cell, or 70% of their mean solution energy."], "members": [{"member": "monoclinic (P2₁/c), (-111)", "r²SCAN+rVV10": -1.722, "r²SCAN": -1.708, "PBEsol": -1.552, "LDA": -1.547, "one-shot HSE06": -1.754}, {"member": "monoclinic (P2₁/c), (001)", "note": "Its record lists doubts.", "r²SCAN+rVV10": -1.704, "r²SCAN": -1.673, "PBEsol": -1.642, "LDA": -1.67, "one-shot HSE06": -1.749}, {"member": "polar orthorhombic (Pca2₁), (001), with 2 × (OH⁻ added on the polarisation's positive face and H⁺ added on its negative one)", "note": "Its record lists doubts. Its top is the polarisation's negative face."}, {"member": "polar orthorhombic (Pca2₁), (100)", "note": "Its record lists doubts. With the dopants in the second layer, the H has ended at the top face, so the values there include its own segregation.", "r²SCAN+rVV10": -1.656, "r²SCAN": -1.58, "PBEsol": -1.493, "LDA": -1.548, "one-shot HSE06": -1.595}, {"member": "tetragonal (P4₂/nmc), (101)", "note": "Its record lists doubts.", "r²SCAN+rVV10": -2.173, "r²SCAN": -2.097, "PBEsol": -2.041, "LDA": -2.174, "one-shot HSE06": -2.168}], "agreement": {"margin": 0.03, "all methods": {"on_each_member's_sign": {"agree": 4, "disagree": 0}, "on_each_pair's_order": {"agree": 4, "disagree": 1, "too_close_to_tell": 1}}, "r²SCAN against r²SCAN+rVV10": {"on_each_member's_sign": {"agree": 4, "disagree": 0}, "on_each_pair's_order": {"agree": 5, "disagree": 0, "too_close_to_tell": 1}, "mean_difference": 0.0492, "mean_absolute_difference_as_percent_of_the_mean_size": 2.7, "mean_absolute_difference_in_changes_between_members_as_percent_of_their_mean_size": 14.7}, "PBEsol against r²SCAN+rVV10": {"on_each_member's_sign": {"agree": 4, "disagree": 0}, "on_each_pair's_order": {"agree": 5, "disagree": 0, "too_close_to_tell": 1}, "mean_difference": 0.132, "mean_absolute_difference_as_percent_of_the_mean_size": 7.3, "mean_absolute_difference_in_changes_between_members_as_percent_of_their_mean_size": 22.6}, "LDA against r²SCAN+rVV10": {"on_each_member's_sign": {"agree": 4, "disagree": 0}, "on_each_pair's_order": {"agree": 4, "disagree": 0, "too_close_to_tell": 2}, "mean_difference": 0.079, "mean_absolute_difference_as_percent_of_the_mean_size": 4.4, "mean_absolute_difference_in_changes_between_members_as_percent_of_their_mean_size": 38.4}, "one-shot HSE06 against r²SCAN+rVV10": {"on_each_member's_sign": {"agree": 4, "disagree": 0}, "on_each_pair's_order": {"agree": 5, "disagree": 0, "too_close_to_tell": 1}, "mean_difference": -0.00275, "mean_absolute_difference_as_percent_of_the_mean_size": 2.0, "mean_absolute_difference_in_changes_between_members_as_percent_of_their_mean_size": 22.6}}}, {"quantity": "the segregation energy from the middle to the second layer, in eV for each atom of the first-named dopant", "methods_and_checks": ["Single points, in VASP unless another code is named, on r²SCAN+rVV10 structures that the learned potential PET-MAD searched, at 0 K with static nuclei. One-shot HSE06 is HSE06's energy and levels on r²SCAN+rVV10's orbitals, without self-consistency. Each member is in the lowest form that was found to keep its phase and its dopants' depth, and their sites in those needn't be alike. r²SCAN+rVV10's segregation energies, against 4 estimated from annealed surfaces (Y in ZrO2 and Al2O3, Ca in MgO and Mg in Al2O3): 143% off on average (our mark is 50%), and 3 are too large in size; 4 of 4 have the right sign. This missed our marks. Their trends across dopants, and the solution energies, are unchecked. A search with twice the effort, from another seed, found a lower form, by over 0.05 eV a cell, in 3 of 35 of the dopants' depths that keep their phase. The largest gain was 1.05 eV a cell, or 70% of their mean solution energy."], "members": [{"member": "monoclinic (P2₁/c), (-111)", "r²SCAN+rVV10": 0.026, "r²SCAN": 0.038, "PBEsol": 0.02, "LDA": 0.003, "one-shot HSE06": 0.04}, {"member": "monoclinic (P2₁/c), (001)", "note": "Its record lists doubts.", "r²SCAN+rVV10": -0.807, "r²SCAN": -0.772, "PBEsol": -0.851, "LDA": -0.914, "one-shot HSE06": -0.84}, {"member": "polar orthorhombic (Pca2₁), (100)", "note": "Its record lists doubts. With the dopants in the second layer, the H has ended at the top face, so the values there include its own segregation.", "r²SCAN+rVV10": -0.304, "r²SCAN": -0.25, "PBEsol": -0.357, "LDA": -0.485, "one-shot HSE06": -0.289}, {"member": "tetragonal (P4₂/nmc), (101)", "note": "Its record lists doubts.", "r²SCAN+rVV10": -0.408, "r²SCAN": -0.442, "PBEsol": -0.53, "LDA": -0.524, "one-shot HSE06": -0.553}], "agreement": {"margin": 0.03, "all methods": {"on_each_member's_sign": {"agree": 3, "disagree": 0, "too_close_to_tell": 1}, "on_each_pair's_order": {"agree": 6, "disagree": 0}}, "r²SCAN against r²SCAN+rVV10": {"on_each_member's_sign": {"agree": 3, "disagree": 0, "too_close_to_tell": 1}, "on_each_pair's_order": {"agree": 6, "disagree": 0}, "mean_difference": 0.0167, "mean_absolute_difference_as_percent_of_the_mean_size": 8.7, "mean_absolute_difference_in_changes_between_members_as_percent_of_their_mean_size": 11.0}, "PBEsol against r²SCAN+rVV10": {"on_each_member's_sign": {"agree": 3, "disagree": 0, "too_close_to_tell": 1}, "on_each_pair's_order": {"agree": 6, "disagree": 0}, "mean_difference": -0.0562, "mean_absolute_difference_as_percent_of_the_mean_size": 14.6, "mean_absolute_difference_in_changes_between_members_as_percent_of_their_mean_size": 13.7}, "LDA against r²SCAN+rVV10": {"on_each_member's_sign": {"agree": 3, "disagree": 0, "too_close_to_tell": 1}, "on_each_pair's_order": {"agree": 6, "disagree": 0}, "mean_difference": -0.107, "mean_absolute_difference_as_percent_of_the_mean_size": 27.6, "mean_absolute_difference_in_changes_between_members_as_percent_of_their_mean_size": 18.6}, "one-shot HSE06 against r²SCAN+rVV10": {"on_each_member's_sign": {"agree": 3, "disagree": 0, "too_close_to_tell": 1}, "on_each_pair's_order": {"agree": 6, "disagree": 0}, "mean_difference": -0.0372, "mean_absolute_difference_as_percent_of_the_mean_size": 13.4, "mean_absolute_difference_in_changes_between_members_as_percent_of_their_mean_size": 20.2}}}, {"quantity": "the segregation energy from the second to the top layer, in eV for each atom of the first-named dopant", "methods_and_checks": ["Single points, in VASP unless another code is named, on r²SCAN+rVV10 structures that the learned potential PET-MAD searched, at 0 K with static nuclei. One-shot HSE06 is HSE06's energy and levels on r²SCAN+rVV10's orbitals, without self-consistency. Each member is in the lowest form that was found to keep its phase and its dopants' depth, and their sites in those needn't be alike. r²SCAN+rVV10's segregation energies, against 4 estimated from annealed surfaces (Y in ZrO2 and Al2O3, Ca in MgO and Mg in Al2O3): 143% off on average (our mark is 50%), and 3 are too large in size; 4 of 4 have the right sign. This missed our marks. Their trends across dopants, and the solution energies, are unchecked. A search with twice the effort, from another seed, found a lower form, by over 0.05 eV a cell, in 3 of 35 of the dopants' depths that keep their phase. The largest gain was 1.05 eV a cell, or 70% of their mean solution energy."], "members": [{"member": "monoclinic (P2₁/c), (-111)", "r²SCAN+rVV10": -1.748, "r²SCAN": -1.746, "PBEsol": -1.573, "LDA": -1.55, "one-shot HSE06": -1.794}, {"member": "monoclinic (P2₁/c), (001)", "note": "Its record lists doubts.", "r²SCAN+rVV10": -0.897, "r²SCAN": -0.901, "PBEsol": -0.791, "LDA": -0.757, "one-shot HSE06": -0.908}, {"member": "polar orthorhombic (Pca2₁), (100)", "note": "Its record lists doubts. With the dopants in the second layer, the H has ended at the top face, so the values there include its own segregation.", "r²SCAN+rVV10": -1.351, "r²SCAN": -1.33, "PBEsol": -1.136, "LDA": -1.063, "one-shot HSE06": -1.306}, {"member": "tetragonal (P4₂/nmc), (101)", "note": "Its record lists doubts.", "r²SCAN+rVV10": -1.765, "r²SCAN": -1.654, "PBEsol": -1.511, "LDA": -1.65, "one-shot HSE06": -1.615}], "agreement": {"margin": 0.03, "all methods": {"on_each_member's_sign": {"agree": 4, "disagree": 0}, "on_each_pair's_order": {"agree": 5, "disagree": 1}}, "r²SCAN against r²SCAN+rVV10": {"on_each_member's_sign": {"agree": 4, "disagree": 0}, "on_each_pair's_order": {"agree": 5, "disagree": 0, "too_close_to_tell": 1}, "mean_difference": 0.0325, "mean_absolute_difference_as_percent_of_the_mean_size": 2.4, "mean_absolute_difference_in_changes_between_members_as_percent_of_their_mean_size": 12.1}, "PBEsol against r²SCAN+rVV10": {"on_each_member's_sign": {"agree": 4, "disagree": 0}, "on_each_pair's_order": {"agree": 5, "disagree": 0, "too_close_to_tell": 1}, "mean_difference": 0.188, "mean_absolute_difference_as_percent_of_the_mean_size": 13.0, "mean_absolute_difference_in_changes_between_members_as_percent_of_their_mean_size": 16.1}, "LDA against r²SCAN+rVV10": {"on_each_member's_sign": {"agree": 4, "disagree": 0}, "on_each_pair's_order": {"agree": 5, "disagree": 0, "too_close_to_tell": 1}, "mean_difference": 0.185, "mean_absolute_difference_as_percent_of_the_mean_size": 12.9, "mean_absolute_difference_in_changes_between_members_as_percent_of_their_mean_size": 19.2}, "one-shot HSE06 against r²SCAN+rVV10": {"on_each_member's_sign": {"agree": 4, "disagree": 0}, "on_each_pair's_order": {"agree": 5, "disagree": 0, "too_close_to_tell": 1}, "mean_difference": 0.0345, "mean_absolute_difference_as_percent_of_the_mean_size": 4.4, "mean_absolute_difference_in_changes_between_members_as_percent_of_their_mean_size": 21.5}}}, {"quantity": "the solution energy in the middle, against the dopants' and the host's own compounds and free H2O at 0 K, in eV for each atom of the first-named dopant", "methods_and_checks": ["Single points, in VASP unless another code is named, on r²SCAN+rVV10 structures that the learned potential PET-MAD searched, at 0 K with static nuclei. One-shot HSE06 is HSE06's energy and levels on r²SCAN+rVV10's orbitals, without self-consistency. Each member is in the lowest form that was found to keep its phase and its dopants' depth, and their sites in those needn't be alike. r²SCAN+rVV10's segregation energies, against 4 estimated from annealed surfaces (Y in ZrO2 and Al2O3, Ca in MgO and Mg in Al2O3): 143% off on average (our mark is 50%), and 3 are too large in size; 4 of 4 have the right sign. This missed our marks. Their trends across dopants, and the solution energies, are unchecked. A search with twice the effort, from another seed, found a lower form, by over 0.05 eV a cell, in 3 of 35 of the dopants' depths that keep their phase. The largest gain was 1.05 eV a cell, or 70% of their mean solution energy."], "members": [{"member": "monoclinic (P2₁/c), (-111)", "r²SCAN+rVV10": -0.003, "r²SCAN": 0.1, "PBEsol": 0.034, "LDA": -0.233, "one-shot HSE06": 0.221}, {"member": "monoclinic (P2₁/c), (001)", "note": "Its record lists doubts.", "r²SCAN+rVV10": -0.035, "r²SCAN": 0.082, "PBEsol": 0.017, "LDA": -0.288, "one-shot HSE06": 0.188}, {"member": "polar orthorhombic (Pca2₁), (001), with 2 × (OH⁻ added on the polarisation's positive face and H⁺ added on its negative one)", "note": "Its record lists doubts. Its top is the polarisation's negative face."}, {"member": "polar orthorhombic (Pca2₁), (100)", "note": "Its record lists doubts. With the dopants in the second layer, the H has ended at the top face, so the values there include its own segregation.", "r²SCAN+rVV10": 0.153, "r²SCAN": 0.214, "PBEsol": 0.161, "LDA": -0.08, "one-shot HSE06": 0.282}, {"member": "tetragonal (P4₂/nmc), (101)", "note": "Its record lists doubts.", "r²SCAN+rVV10": 0.135, "r²SCAN": 0.176, "PBEsol": 0.22, "LDA": 0.066, "one-shot HSE06": 0.335}], "agreement": {"margin": 0.03, "all methods": {"on_each_member's_sign": {"agree": 1, "disagree": 3}, "on_each_pair's_order": {"agree": 4, "disagree": 1, "too_close_to_tell": 1}}, "r²SCAN against r²SCAN+rVV10": {"on_each_member's_sign": {"agree": 2, "disagree": 1, "too_close_to_tell": 1}, "on_each_pair's_order": {"agree": 4, "disagree": 0, "too_close_to_tell": 2}, "mean_difference": 0.0805, "mean_absolute_difference_as_percent_of_the_mean_size": 98.8, "mean_absolute_difference_in_changes_between_members_as_percent_of_their_mean_size": 38.5}, "PBEsol against r²SCAN+rVV10": {"on_each_member's_sign": {"agree": 2, "disagree": 0, "too_close_to_tell": 2}, "on_each_pair's_order": {"agree": 4, "disagree": 0, "too_close_to_tell": 2}, "mean_difference": 0.0455, "mean_absolute_difference_as_percent_of_the_mean_size": 55.8, "mean_absolute_difference_in_changes_between_members_as_percent_of_their_mean_size": 35.0}, "LDA against r²SCAN+rVV10": {"on_each_member's_sign": {"agree": 2, "disagree": 1, "too_close_to_tell": 1}, "on_each_pair's_order": {"agree": 5, "disagree": 0, "too_close_to_tell": 1}, "mean_difference": -0.196, "mean_absolute_difference_as_percent_of_the_mean_size": 240.8, "mean_absolute_difference_in_changes_between_members_as_percent_of_their_mean_size": 79.1}, "one-shot HSE06 against r²SCAN+rVV10": {"on_each_member's_sign": {"agree": 2, "disagree": 1, "too_close_to_tell": 1}, "on_each_pair's_order": {"agree": 5, "disagree": 0, "too_close_to_tell": 1}, "mean_difference": 0.194, "mean_absolute_difference_as_percent_of_the_mean_size": 238.0, "mean_absolute_difference_in_changes_between_members_as_percent_of_their_mean_size": 43.9}}}, {"quantity": "the solution energy in the top layer, against the dopants' and the host's own compounds and free H2O at 0 K, in eV for each atom of the first-named dopant", "methods_and_checks": ["Single points, in VASP unless another code is named, on r²SCAN+rVV10 structures that the learned potential PET-MAD searched, at 0 K with static nuclei. One-shot HSE06 is HSE06's energy and levels on r²SCAN+rVV10's orbitals, without self-consistency. Each member is in the lowest form that was found to keep its phase and its dopants' depth, and their sites in those needn't be alike. r²SCAN+rVV10's segregation energies, against 4 estimated from annealed surfaces (Y in ZrO2 and Al2O3, Ca in MgO and Mg in Al2O3): 143% off on average (our mark is 50%), and 3 are too large in size; 4 of 4 have the right sign. This missed our marks. Their trends across dopants, and the solution energies, are unchecked. A search with twice the effort, from another seed, found a lower form, by over 0.05 eV a cell, in 3 of 35 of the dopants' depths that keep their phase. The largest gain was 1.05 eV a cell, or 70% of their mean solution energy."], "members": [{"member": "monoclinic (P2₁/c), (-111)", "r²SCAN+rVV10": -1.725, "r²SCAN": -1.609, "PBEsol": -1.518, "LDA": -1.78, "one-shot HSE06": -1.533}, {"member": "monoclinic (P2₁/c), (001)", "note": "Its record lists doubts.", "r²SCAN+rVV10": -1.739, "r²SCAN": -1.591, "PBEsol": -1.625, "LDA": -1.958, "one-shot HSE06": -1.56}, {"member": "polar orthorhombic (Pca2₁), (001), with 2 × (OH⁻ added on the polarisation's positive face and H⁺ added on its negative one)", "note": "Its record lists doubts. Its top is the polarisation's negative face.", "r²SCAN+rVV10": -1.775, "r²SCAN": -1.627, "PBEsol": -1.573, "LDA": -1.909, "one-shot HSE06": -1.543}, {"member": "polar orthorhombic (Pca2₁), (100)", "note": "Its record lists doubts. With the dopants in the second layer, the H has ended at the top face, so the values there include its own segregation.", "r²SCAN+rVV10": -1.503, "r²SCAN": -1.366, "PBEsol": -1.332, "LDA": -1.627, "one-shot HSE06": -1.313}, {"member": "tetragonal (P4₂/nmc), (101)", "note": "Its record lists doubts.", "r²SCAN+rVV10": -2.038, "r²SCAN": -1.92, "PBEsol": -1.821, "LDA": -2.108, "one-shot HSE06": -1.832}], "agreement": {"margin": 0.03, "all methods": {"on_each_member's_sign": {"agree": 5, "disagree": 0}, "on_each_pair's_order": {"agree": 7, "disagree": 1, "too_close_to_tell": 2}}, "r²SCAN against r²SCAN+rVV10": {"on_each_member's_sign": {"agree": 5, "disagree": 0}, "on_each_pair's_order": {"agree": 8, "disagree": 0, "too_close_to_tell": 2}, "mean_difference": 0.133, "mean_absolute_difference_as_percent_of_the_mean_size": 7.6, "mean_absolute_difference_in_changes_between_members_as_percent_of_their_mean_size": 8.4}, "PBEsol against r²SCAN+rVV10": {"on_each_member's_sign": {"agree": 5, "disagree": 0}, "on_each_pair's_order": {"agree": 8, "disagree": 1, "too_close_to_tell": 1}, "mean_difference": 0.182, "mean_absolute_difference_as_percent_of_the_mean_size": 10.4, "mean_absolute_difference_in_changes_between_members_as_percent_of_their_mean_size": 21.6}, "LDA against r²SCAN+rVV10": {"on_each_member's_sign": {"agree": 5, "disagree": 0}, "on_each_pair's_order": {"agree": 8, "disagree": 1, "too_close_to_tell": 1}, "mean_difference": -0.12, "mean_absolute_difference_as_percent_of_the_mean_size": 6.9, "mean_absolute_difference_in_changes_between_members_as_percent_of_their_mean_size": 35.0}, "one-shot HSE06 against r²SCAN+rVV10": {"on_each_member's_sign": {"agree": 5, "disagree": 0}, "on_each_pair's_order": {"agree": 7, "disagree": 0, "too_close_to_tell": 3}, "mean_difference": 0.2, "mean_absolute_difference_as_percent_of_the_mean_size": 11.4, "mean_absolute_difference_in_changes_between_members_as_percent_of_their_mean_size": 10.9}}}, {"quantity": "the change in the top's vacuum level over the bottom's, with the dopants in the top layer, in eV", "methods_and_checks": [{"for": ["monoclinic (P2₁/c), (-111)", "monoclinic (P2₁/c), (001)", "polar orthorhombic (Pca2₁), (100)", "tetragonal (P4₂/nmc), (101)"], "about": "Single points, in VASP unless another code is named, on r²SCAN+rVV10 structures that the learned potential PET-MAD searched, at 0 K with static nuclei. One-shot HSE06 is HSE06's energy and levels on r²SCAN+rVV10's orbitals, without self-consistency. Each member is in the lowest form that was found to keep its phase and its dopants' depth, and their sites in those needn't be alike. It hasn't been checked against measurements. A search with twice the effort, from another seed, found a lower form, by over 0.05 eV a cell, in 3 of 35 of the dopants' depths that keep their phase. The largest gain was 1.05 eV a cell, or 70% of their mean solution energy. A doped film often has several nearly tied forms, and which is lowest can change the vacuum's step by 1 eV, or as much as its whole size."}, {"for": ["polar orthorhombic (Pca2₁), (001), with 2 × (OH⁻ added on the polarisation's positive face and H⁺ added on its negative one)"], "about": "Single points, in VASP unless another code is named, on r²SCAN+rVV10 structures that the learned potential PET-MAD searched, at 0 K with static nuclei. One-shot HSE06 is HSE06's energy and levels on r²SCAN+rVV10's orbitals, without self-consistency. Each member is in the lowest form that was found to keep its phase and its dopants' depth, and their sites in those needn't be alike. It hasn't been checked against measurements. A search with twice the effort, from another seed, found a lower form, by over 0.05 eV a cell, in 3 of 35 of the dopants' depths that keep their phase. The largest gain was 1.05 eV a cell, or 70% of their mean solution energy. With hydrogen on the faces, the levels depend on which of several nearly tied arrangements is lowest. In 33 of our first 94 watered films with several forms, those within 0.1 eV of each other differed by over 0.5 eV in the vacuum's step, and by up to 1.9 eV, or 30% of an ionisation energy. A doped film often has several nearly tied forms, and which is lowest can change the vacuum's step by 1 eV, or as much as its whole size."}], "members": [{"member": "monoclinic (P2₁/c), (-111)", "r²SCAN+rVV10": -0.93, "r²SCAN": -0.93, "PBEsol": -0.9, "LDA": -0.92}, {"member": "monoclinic (P2₁/c), (001)", "note": "Its record lists doubts. "}, {"member": "polar orthorhombic (Pca2₁), (001), with 2 × (OH⁻ added on the polarisation's positive face and H⁺ added on its negative one)", "note": "Its record lists doubts. Its top is the polarisation's negative face.", "r²SCAN+rVV10": -0.24, "r²SCAN": -0.24, "PBEsol": -0.23, "LDA": -0.24}, {"member": "polar orthorhombic (Pca2₁), (100)", "note": "Its record lists doubts. With the dopants in the second layer, the H has ended at the top face, so the values there include its own segregation.", "r²SCAN+rVV10": -1.24, "r²SCAN": -1.24, "PBEsol": -1.21, "LDA": -1.23}, {"member": "tetragonal (P4₂/nmc), (101)", "note": "Its record lists doubts.", "r²SCAN+rVV10": -1.33, "r²SCAN": -1.33, "PBEsol": -1.29, "LDA": -1.33}]}]}